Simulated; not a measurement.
{"formula": "SrMg3Si2", "space_group": "C2/m", "property": "electric field gradients and quadrupole couplings", "method": {"name": "r²SCAN", "program": "dft", "known_error": "In our tests on 74 crystals, 83 quadrupole couplings of various elements lay typically 10% from the measured ones, and within 25% four times in five, though small ones can be far off."}, "notes": ["The gradients are for atoms at rest. Vzz is the tensor's principal value of largest size. A coupling is the size of eQVzz/h, for the isotope's tabulated quadrupole moment Q (Stone, IAEA, INDC(NDS)-0833, 2021). A site's number counts its element's sites in the structure's order."], "caution": "Some of these results are doubtful; see the notes after them.", "values": {"sites": {"Sr1": {"Vzz_1e21_V_per_m2": 1.6, "asymmetry": 0.98, "isotope": "87Sr", "quadrupole_coupling_size_MHz": 11.8, "highest_NQR_line_MHz": 1.81}, "Sr2": {"Vzz_1e21_V_per_m2": 2.11, "asymmetry": 0.81, "isotope": "87Sr", "quadrupole_coupling_size_MHz": 15.6, "highest_NQR_line_MHz": 2.45}, "Mg1": {"Vzz_1e21_V_per_m2": -1.55, "asymmetry": 0.1, "Vzz_axis": "towards a neighbouring Si", "isotope": "25Mg", "quadrupole_coupling_size_MHz": 7.43, "highest_NQR_line_MHz": 2.23}, "Mg2": {"Vzz_1e21_V_per_m2": 1.63, "asymmetry": 0.35, "Vzz_axis": "at 88° to its shortest bond (to Si)", "isotope": "25Mg", "quadrupole_coupling_size_MHz": 7.84, "highest_NQR_line_MHz": 2.3}, "Mg3": {"Vzz_1e21_V_per_m2": -0.68, "asymmetry": 0.34, "Vzz_axis": "towards a neighbouring Si", "isotope": "25Mg", "quadrupole_coupling_size_MHz": 3.26, "highest_NQR_line_MHz": 0.957}, "Mg4": {"Vzz_1e21_V_per_m2": 0.34, "asymmetry": 0.57, "Vzz_axis": "along b", "isotope": "25Mg", "quadrupole_coupling_size_MHz": 1.63, "highest_NQR_line_MHz": 0.462}, "Mg5": {"Vzz_1e21_V_per_m2": -0.54, "asymmetry": 0.29, "Vzz_axis": "at 43° to its shortest bond (to Si)", "isotope": "25Mg", "quadrupole_coupling_size_MHz": 2.62, "highest_NQR_line_MHz": 0.774}, "Si1": {"Vzz_1e21_V_per_m2": -0.8, "asymmetry": 0.26}, "Si2": {"Vzz_1e21_V_per_m2": -1.04, "asymmetry": 0.61}, "Si3": {"Vzz_1e21_V_per_m2": 1.29, "asymmetry": 0.16}}}, "structure": {"cell": {"a": 17.832, "b": 4.351, "c": 10.921, "beta": 104.17}, "sites": [["Sr", "2a", 0, 0, 0], ["Sr", "4i", 0.1545, 0, 0.7039], ["Mg", "2d", 0, 0.5, 0.5], ["Mg", "4i", 0.0432, 0, 0.3417], ["Mg", "4i", 0.2143, 0, 0.3933], ["Mg", "4i", 0.323, 0, 0.027], ["Mg", "4i", 0.3759, 0, 0.7879], ["Si", "4i", 0.1969, 0, 0.1359], ["Si", "4i", 0.3571, 0, 0.5346], ["Si", "4i", 0.4675, 0, 0.2117]], "relaxed_in": "r²SCAN", "starting_structure": "a calculated one from the Alexandria database"}, "ground_state": {"method": "r²SCAN", "program": "dft", "energy_above_hull_meV_per_atom": 52, "magnetic_order": "none"}, "notes_on_the_results": {"notes": ["At Sr1, Sr2, Si1, Si2 and Si3, a coarser mesh of k-points may change the gradient by up to a quarter, or by 0.04 × 10²¹ V/m² where it is small.", "Where the asymmetry is near 1, Vzz's sign and axis say little."]}, "run_times": {"this_property": ["r²SCAN single point with electric field gradients, 2 runs (18 atoms): 15 s (240 k-points) and 22 s (480 k-points) on 16 vCPUs (AMD EPYC)."]}}